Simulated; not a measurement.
{"material": "amorphous SiO₂/largely crystalline HfO₂ with an oxide layer of 75% V and 25% Be", "family": "dipole layers between amorphous silica and largely crystalline hafnia", "design": {"dopant": "Be", "codopant": "V", "share": 75}, "added_cations_1e14_per_cm2": {"Be": 1.81, "V": 5.44}, "method": "Learned potentials made this structure. NEP89 quenched the two films, and PET-MAD relaxed them, and then, with every mass set to 25 u, melted the middle of the stack at 5000 K, held it at 3200 K for 4.5 ps, cooled it to 1400 K in 9 ps and then to 100 K, and relaxed it. r²SCAN at 500 eV (PAW, Γ point, dipole correction) then relaxed it for up to 12 steps, towards 0.12 eV/Å. Atoms tagged 0 stayed where the potentials put them, and those tagged 2 moved as one body. The undoped stacks' and crystalline oxides' values were calculated beforehand in the DFT code, with the same PAW files. A threshold shift is the vacuum step of a blank, which is the same stack with a layer of HfO₂, less this stack's.", "check_against_measurements": "This method missed its check: for six elements, differences between mean shifts were 0.32 V off, where 0.25 was allowed and predicting no change gives 0.44. That supports a large change's direction, and not its size. The other quantities are unchecked. No measured shift was compared for Be. No measured shift was compared for V.", "limits": "There is no silicon channel, gate metal or fixed charge, and the layer was put at the interface by hand. The potentials have no explicit long-range electrostatics. PET-MAD's energies favour large dipoles more than r²SCAN's do, so it probably exaggerates differences between layers. The slab's free faces can set its gap. The melt's height is fixed by an assumed volume for each oxide, which the added thickness mostly repeats.", "note": "This is one small glass. Its step scatters from glass to glass by 0.6 to 1.2 V, depending on the layer, so only the mean of many is a prediction. A state's shares are as the DFT code divides it among the atoms, and another division would give other shares.", "zero_of_the_shifts": "The blank only adds HfO₂ to HfO₂, which should shift nothing, yet its vacuum step lies 0.26 ± 0.05 V from that of the stack with no layer, for an unknown cause. So the zero of these shifts is unsure by about that much, and those from the blank were mostly more negative than the measured ones.", "threshold_shift_of_all_cells_V": {"mean": 0.0, "standard_error": 0.072, "cells": 127, "mean_from_the_stack_with_no_layer": 0.265}, "r2SCAN": {"vacuum_step_hafnia_less_silica_eV": -0.99, "slab_gap_eV": 1.938, "highest_filled_state_shares": {"O": 0.95, "Si": 0.0, "Hf": 0.05, "V": 0.0, "Be": 0.0}, "lowest_empty_state_shares": {"O": 0.23, "Si": 0.02, "Hf": 0.0, "V": 0.74, "Be": 0.0}, "threshold_shift_V": -0.832, "largest_force_left_eV_per_angstrom": 0.458, "dopants": {"Be": {"effective_coordination_number": 2.99, "oxygen_bond_angstrom": 1.572, "share_of_its_oxygens_on_Si": 0.0, "share_of_its_oxygens_on_Hf": 1.0}, "V": {"effective_coordination_number": 3.89, "oxygen_bond_angstrom": 1.726, "share_of_its_oxygens_on_Si": 0.3, "share_of_its_oxygens_on_Hf": 0.57}}, "Si_O_Si_bridges": 44, "oxygens_on_one_Si": 8, "O_O_bonds": 0}, "structure_from_the_learned_potentials": {"cell_angstrom": [10.5, 10.5, 29.0], "elements": "O O Si O O O O O O Si Si Si Si O O Si O Si O O O Si Si O O Si O O Si O O O O Si O Si Si O O Si O O O O O O O O Si O O O Si O O O O Si Si Si Si O Si Si O O O O O Si O O Hf O O Hf O Hf Hf O O O Hf Hf O O Hf O Hf O Hf O O O Hf O Hf O O O O O Hf O O O O O O O O O O O O O O O O Hf O O Hf Hf O O O Hf O O Hf Hf O O O Hf O O Hf Hf O Hf Hf Hf O V V V O O O O O O O O Be Be O V V V O O O O O O O", "tags": "1100100101001000111011101110101010011110011010010110010101100001001110102121212121212111222222121111122122221112111121111112112222112222122121221111111111111111111111111", "positions_angstrom": [[9.574, 6.471, 16.128], [4.492, 8.504, 9.908], [0.344, 5.976, 6.151], [9.718, 9.804, 5.34], [5.22, 2.008, 10.05], [4.152, 6.838, 7.838], [7.251, 0.693, 5.224], [7.506, 4.916, 11.57], [0.529, 8.757, 7.458], [6.89, 9.927, 12.624], [0.458, 9.596, 8.831], [3.5, 6.407, 6.411], [3.499, 4.054, 12.141], [6.832, 5.11, 6.701], [0.654, 3.058, 7.883], [5.507, 4.121, 6.57], [6.975, 0.088, 9.642], [9.338, 8.598, 11.093], [7.927, 5.555, 9.08], [6.113, 8.684, 7.844], [2.888, 2.302, 8.887], [4.268, 3.071, 9.335], [7.787, 6.138, 10.561], [4.323, 5.068, 5.954], [9.589, 9.224, 9.616], [1.631, 9.282, 11.47], [7.116, 2.912, 13.325], [5.189, 3.599, 8.078], [1.27, 2.046, 8.959], [5.562, 2.706, 5.698], [6.544, 7.143, 10.533], [8.28, 10.356, 7.427], [8.13, 9.362, 11.774], [6.818, 10.139, 8.111], [4.544, 0.043, 5.308], [1.404, 1.764, 11.949], [5.826, 3.253, 14.19], [5.714, 8.798, 12.448], [7.777, 2.42, 10.816], [5.759, 1.071, 5.861], [3.595, 9.379, 7.458], [4.739, 3.807, 13.148], [3.889, 4.149, 10.543], [9.48, 6.137, 7.081], [4.121, 10.119, 15.683], [8.721, 3.647, 7.432], [3.735, 7.748, 5.449], [1.655, 9.118, 9.849], [0.486, 8.895, 5.824], [0.791, 2.236, 10.51], [9.089, 7.0, 10.988], [1.92, 6.02, 6.629], [4.563, 8.34, 8.262], [9.447, 3.575, 12.717], [1.916, 9.595, 5.38], [2.634, 5.293, 12.81], [0.292, 7.362, 5.255], [5.267, 7.838, 11.2], [6.567, 1.346, 10.574], [8.717, 0.44, 5.956], [3.476, 9.358, 5.83], [0.119, 4.393, 5.672], [10.071, 3.192, 6.667], [7.97, 3.458, 12.061], [9.642, 1.796, 5.954], [0.574, 0.648, 8.454], [2.628, 8.372, 12.355], [2.045, 0.298, 11.784], [6.186, 0.729, 11.996], [8.234, 5.179, 7.568], [4.403, 6.687, 11.95], [5.866, 0.78, 7.457], [6.563, 5.864, 22.249], [0.824, 7.984, 17.062], [4.814, 6.977, 21.958], [6.574, 6.939, 18.609], [6.562, 4.491, 23.721], [4.668, 4.246, 19.644], [1.316, 3.2, 23.349], [5.232, 3.556, 17.54], [3.065, 4.491, 23.72], [6.556, 8.462, 19.941], [8.315, 8.45, 23.345], [4.922, 9.79, 19.529], [1.317, 9.706, 21.763], [3.176, 0.149, 20.131], [8.244, 4.08, 19.681], [2.99, 3.276, 19.185], [3.063, 5.864, 22.247], [3.064, 9.741, 23.721], [10.064, 0.617, 22.245], [10.064, 4.494, 23.722], [3.064, 2.05, 23.776], [6.564, 7.3, 23.774], [1.434, 9.574, 19.588], [1.316, 4.455, 21.765], [9.967, 6.734, 18.304], [1.525, 5.603, 18.116], [4.724, 5.832, 18.27], [8.231, 5.396, 18.142], [3.547, 4.976, 15.994], [8.312, 4.455, 21.766], [8.315, 3.2, 23.349], [8.765, 10.499, 17.775], [10.064, 2.052, 23.773], [3.063, 7.3, 23.772], [4.814, 1.729, 21.959], [10.064, 7.303, 23.773], [1.48, 7.116, 14.464], [4.16, 7.309, 14.516], [9.367, 1.672, 15.333], [8.313, 9.705, 21.761], [8.111, 2.382, 18.52], [9.945, 0.334, 20.158], [6.941, 9.14, 16.101], [6.331, 3.107, 19.959], [8.314, 6.98, 21.958], [3.006, 5.616, 20.184], [6.564, 5.62, 20.135], [8.43, 9.431, 19.56], [10.23, 8.317, 19.612], [6.633, 0.454, 19.96], [10.037, 1.543, 18.512], [6.564, 0.614, 22.249], [10.075, 3.024, 20.036], [8.294, 7.906, 18.179], [10.064, 9.743, 23.715], [1.315, 8.45, 23.345], [4.814, 9.702, 21.764], [1.316, 1.732, 21.958], [8.512, 10.261, 15.699], [1.245, 4.186, 19.678], [4.815, 4.453, 21.763], [6.565, 2.05, 23.775], [6.565, 9.741, 23.72], [4.815, 8.448, 23.348], [0.562, 3.198, 17.806], [8.314, 1.731, 21.958], [3.064, 0.614, 22.249], [1.952, 3.804, 16.603], [1.314, 6.98, 21.957], [5.227, 8.395, 15.993], [10.063, 5.866, 22.249], [4.815, 3.199, 23.347], [10.076, 5.595, 20.023], [4.379, 1.157, 16.351], [10.024, 2.826, 14.261], [0.281, 7.66, 15.528], [0.854, 3.673, 14.963], [6.307, 6.502, 16.481], [4.978, 0.773, 17.895], [0.158, 8.876, 11.986], [5.032, 8.442, 17.945], [7.452, 10.39, 14.029], [8.795, 4.178, 15.184], [2.664, 8.093, 19.192], [6.856, 1.846, 19.256], [2.636, 6.585, 18.996], [0.394, 1.654, 13.219], [7.971, 5.596, 15.461], [5.081, 4.959, 16.677], [3.144, 6.944, 13.22], [7.883, 6.372, 14.09], [5.404, 2.003, 15.152], [2.57, 2.767, 12.358], [6.202, 4.481, 15.23], [1.093, 0.334, 18.138], [9.924, 9.071, 15.024], [2.948, 2.093, 16.383]]}, "structure_after_r2SCAN": {"cell_angstrom": [10.5, 10.5, 29.0], "elements": "O O Si O O O O O O Si Si Si Si O O Si O Si O O O Si Si O O Si O O Si O O O O Si O Si Si O O Si O O O O O O O O Si O O O Si O O O O Si Si Si Si O Si Si O O O O O Si O O Hf O O Hf O Hf Hf O O O Hf Hf O O Hf O Hf O Hf O O O Hf O Hf O O O O O Hf O O O O O O O O O O O O O O O O Hf O O Hf Hf O O O Hf O O Hf Hf O O O Hf O O Hf Hf O Hf Hf Hf O V V V O O O O O O O O Be Be O V V V O O O O O O O", "tags": "1100100101001000111011101110101010011110011010010110010101100001001110102121212121212111222222121111122122221112111121111112112222112222122121221111111111111111111111111", "positions_angstrom": [[9.544, 6.326, 15.915], [4.511, 8.512, 9.905], [0.344, 5.976, 6.151], [9.718, 9.804, 5.34], [5.225, 2.002, 10.024], [4.152, 6.838, 7.838], [7.251, 0.693, 5.224], [7.593, 4.835, 11.493], [0.529, 8.757, 7.458], [6.82, 9.902, 12.612], [0.458, 9.596, 8.831], [3.5, 6.407, 6.411], [3.415, 3.917, 12.017], [6.832, 5.11, 6.701], [0.654, 3.058, 7.883], [5.507, 4.121, 6.57], [6.97, 0.04, 9.641], [9.328, 8.618, 11.099], [7.941, 5.582, 9.065], [6.113, 8.684, 7.844], [2.916, 2.176, 8.752], [4.241, 2.993, 9.26], [7.804, 6.119, 10.56], [4.323, 5.068, 5.954], [9.579, 9.269, 9.631], [1.654, 9.217, 11.429], [7.141, 2.795, 13.19], [5.189, 3.599, 8.078], [1.295, 2.028, 8.926], [5.562, 2.706, 5.698], [6.537, 7.091, 10.557], [8.28, 10.356, 7.427], [8.125, 9.36, 11.837], [6.818, 10.139, 8.111], [4.544, 0.043, 5.308], [1.385, 1.657, 11.921], [5.773, 3.089, 13.936], [5.702, 8.695, 12.484], [7.815, 2.325, 10.761], [5.759, 1.071, 5.861], [3.595, 9.379, 7.458], [4.771, 3.759, 12.877], [3.706, 4.037, 10.418], [9.48, 6.137, 7.081], [4.285, 9.753, 15.099], [8.721, 3.647, 7.432], [3.735, 7.748, 5.449], [1.65, 9.045, 9.808], [0.486, 8.895, 5.824], [0.866, 2.238, 10.482], [9.078, 7.02, 10.983], [1.92, 6.02, 6.629], [4.563, 8.34, 8.262], [9.5, 3.477, 12.693], [1.916, 9.595, 5.38], [2.517, 5.166, 12.598], [0.292, 7.362, 5.255], [5.237, 7.775, 11.186], [6.556, 1.312, 10.544], [8.717, 0.44, 5.956], [3.476, 9.358, 5.83], [0.119, 4.393, 5.672], [10.071, 3.192, 6.667], [8.056, 3.38, 11.991], [9.642, 1.796, 5.954], [0.574, 0.648, 8.454], [2.64, 8.309, 12.318], [2.093, 0.233, 11.693], [6.091, 0.649, 11.918], [8.234, 5.179, 7.568], [4.324, 6.598, 11.801], [5.866, 0.78, 7.457], [6.301, 5.653, 21.89], [0.702, 8.0, 16.851], [4.552, 6.766, 21.599], [6.355, 6.764, 18.272], [6.3, 4.28, 23.362], [4.49, 4.093, 19.297], [1.053, 2.989, 22.99], [5.058, 3.338, 17.269], [2.803, 4.28, 23.361], [6.223, 8.231, 19.652], [8.052, 8.24, 22.986], [4.585, 9.459, 19.152], [1.054, 9.495, 21.403], [2.923, 0.044, 19.763], [7.98, 3.883, 19.316], [2.735, 3.221, 18.542], [2.801, 5.653, 21.888], [2.801, 9.53, 23.362], [9.802, 0.406, 21.886], [9.802, 4.283, 23.363], [2.802, 1.839, 23.417], [6.302, 7.089, 23.415], [1.203, 9.477, 19.2], [1.053, 4.244, 21.406], [9.775, 6.627, 18.045], [1.239, 5.75, 18.052], [4.467, 5.658, 17.89], [8.024, 5.211, 17.761], [3.326, 4.535, 15.693], [8.05, 4.244, 21.407], [8.052, 2.989, 22.99], [8.503, 10.298, 17.462], [9.802, 1.841, 23.414], [2.801, 7.089, 23.413], [4.552, 1.518, 21.6], [9.802, 7.092, 23.414], [1.482, 6.966, 14.283], [4.125, 6.879, 14.362], [9.506, 1.41, 15.42], [8.05, 9.494, 21.402], [7.823, 2.204, 18.152], [9.695, 0.203, 19.766], [7.196, 8.536, 15.53], [6.068, 2.871, 19.648], [8.051, 6.769, 21.598], [2.84, 5.416, 19.845], [6.277, 5.371, 19.756], [8.143, 9.301, 19.259], [10.05, 8.2, 19.304], [6.4, 0.232, 19.598], [9.766, 1.441, 18.068], [6.301, 0.404, 21.89], [9.817, 2.878, 19.622], [8.056, 7.742, 17.957], [9.801, 9.532, 23.356], [1.053, 8.239, 22.986], [4.551, 9.491, 21.405], [1.053, 1.521, 21.599], [8.517, 9.995, 15.454], [0.949, 4.12, 19.3], [4.553, 4.242, 21.404], [6.303, 1.839, 23.416], [6.302, 9.53, 23.361], [4.552, 8.237, 22.988], [0.379, 3.148, 17.461], [8.052, 1.52, 21.598], [2.801, 0.404, 21.89], [2.108, 3.123, 16.547], [1.051, 6.769, 21.598], [5.368, 8.064, 15.522], [9.801, 5.655, 21.89], [4.553, 2.988, 22.988], [9.748, 5.405, 19.708], [4.325, 0.744, 15.864], [10.022, 2.603, 14.239], [0.25, 7.512, 15.322], [0.878, 3.345, 14.835], [6.157, 6.213, 16.205], [4.815, 0.452, 17.453], [0.174, 8.859, 11.956], [5.02, 8.272, 17.449], [7.298, 10.511, 14.004], [8.763, 3.866, 15.184], [2.71, 8.061, 18.956], [6.586, 1.625, 18.909], [2.463, 6.527, 18.77], [0.278, 1.423, 13.084], [7.935, 5.295, 15.395], [4.874, 4.718, 16.365], [3.044, 6.765, 13.081], [7.861, 5.992, 13.981], [5.221, 1.832, 14.798], [2.551, 2.627, 12.429], [6.117, 4.224, 15.067], [0.875, 0.28, 17.788], [9.929, 8.854, 14.656], [2.74, 1.376, 15.901]]}, "run_times": ["melt and quench of 2 cells with the learned potential PET-MAD, 64 runs (169 atoms): 3,076 to 5,686 s each on 4 vCPUs (AMD EPYC, Intel Xeon).", "r²SCAN relaxation, 127 runs (169 atoms): 107 to 1,197 s each on 16 vCPUs (AMD EPYC, Intel Xeon).", "HSE06 single point, 4 runs (169 atoms): 589 to 665 s each on 16 vCPUs (AMD EPYC)."]}